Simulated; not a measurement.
{"formula": "Ba3CaGe2O8", "space_group": "P-3m1", "property": "phonon spectrum", "method": {"name": "harmonic phonons by finite displacements in r²SCAN", "program": "Our DFT code for the forces and phonopy 4.13 for the interpolation, with our own scripts for the force constants and sums", "known_error": "In our tests of r²SCAN, 11 of 136 crystals with a measured structure had an imaginary mode, and in 7 crystals whose lowest mode was at 20i to 73i cm⁻¹, VASP's lay within 9 cm⁻¹ of it."}, "notes": ["The force constants are from frozen waves at 4 distinct wavevectors, on a superlattice that is at least 11 Å across.", "The LO–TO splitting is from Born charges and ε∞ found by perturbation theory in our DFT code with r²SCAN.", "The optical frequencies at Γ are without the shift of the longitudinal modes.", "The zone's boundary is listed only where a wave doubles the cell.", "The dispersion's lines are in the reciprocal axes of the conventional cell, and run from Γ up to the wave that doubles the primitive cell. A point with * is interpolated, which is least sure for the lowest branches, and can make a real mode imaginary. At ζ = 0 the longitudinal modes have their shift for that direction.", "A negative frequency is an imaginary one.", "The remaining notes are on the crystal's structure and ground state.", "The gap in r²SCAN is typically 20 to 30% too narrow, by our tests."], "caution": "Some of these results are doubtful; see the notes after them.", "structure": {"cell": {"a": 5.895, "c": 7.492}, "sites": [["Ba", "1a", 0, 0, 0], ["Ba", "2d", "1/3", "2/3", 0.3403], ["Ca", "1b", 0, 0, 0.5], ["Ge", "2d", "1/3", "2/3", 0.7861], ["O", "2d", "1/3", "2/3", 0.0158], ["O", "6i", 0.1744, 0.8256, 0.692]], "relaxed_in": "r²SCAN", "starting_structure": "a calculated one from the Alexandria database"}, "values": {"has_imaginary_modes": true, "most_imaginary_frequency_cm-1": -62, "most_imaginary_at": "A", "highest_frequency_cm-1": 876, "optical_frequencies_at_gamma_cm-1": [-55, -55, 79, 79, 82, 97, 97, 100, 100, 101, 102, 110, 110, 116, 149, 149, 156, 208, 244, 244, 289, 291, 291, 293, 293, 339, 339, 345, 352, 352, 412, 704, 704, 704, 704, 766, 795, 802, 823], "highest_longitudinal_frequency_at_gamma_cm-1": 876, "frequencies_at_zone_boundary_cm-1": {"A": [-62, -62, 49, 49, 78, 78, 81, 89, 89, 103, 107, 107, 110, 110, 116, 117, 129, 149, 149, 151, 222, 255, 255, 286, 286, 288, 288, 299, 337, 337, 355, 355, 388, 435, 704, 704, 705, 705, 783, 796, 808, 876], "L": [-17, 42, 69, 74, 80, 82, 85, 96, 104, 104, 108, 117, 118, 141, 147, 161, 163, 167, 180, 184, 192, 245, 245, 264, 272, 284, 292, 335, 336, 350, 351, 357, 395, 418, 704, 704, 727, 754, 761, 792, 816, 828], "M": [16, 17, 39, 72, 76, 81, 85, 86, 90, 101, 108, 111, 117, 122, 150, 156, 168, 174, 181, 185, 185, 227, 256, 264, 264, 289, 308, 314, 327, 368, 369, 375, 391, 408, 704, 704, 721, 761, 770, 794, 806, 813]}, "dispersion_cm-1": {"(ζ, 0, 0)": {"ζ = 0": [-55, -27, 0, 0, 0, 79, 79, 82, 97, 100, 100, 101, 101, 102, 110, 116, 149, 149, 156, 157, 208, 244, 269, 289, 291, 293, 293, 310, 339, 345, 352, 352, 395, 412, 704, 704, 704, 766, 769, 795, 802, 823], "ζ = 1/4*": [-42, 39, 40, 52, 63, 74, 84, 87, 94, 98, 105, 109, 109, 121, 130, 139, 149, 156, 157, 173, 191, 250, 258, 278, 278, 295, 301, 305, 330, 351, 362, 372, 397, 407, 704, 704, 712, 764, 770, 794, 804, 818], "ζ = 1/2": [16, 17, 39, 72, 76, 81, 85, 86, 90, 101, 108, 111, 117, 122, 150, 156, 168, 174, 181, 185, 185, 227, 256, 264, 264, 289, 308, 314, 327, 368, 369, 375, 391, 408, 704, 704, 721, 761, 770, 794, 806, 813]}, "(ζ, ζ, 0)": {"ζ = 0": [-55, -27, 0, 0, 0, 79, 79, 82, 97, 100, 100, 101, 101, 102, 110, 116, 149, 149, 156, 157, 208, 244, 269, 289, 291, 293, 293, 310, 339, 345, 352, 352, 395, 412, 704, 704, 704, 766, 769, 795, 802, 823], "ζ = 1/3*": [-7, 16, 16, 72, 80, 80, 87, 87, 92, 102, 116, 116, 136, 151, 151, 155, 164, 172, 172, 184, 184, 214, 259, 259, 285, 285, 285, 321, 346, 363, 363, 376, 401, 401, 704, 704, 724, 765, 765, 794, 809, 809], "ζ = 1/2": [16, 17, 39, 72, 76, 81, 85, 86, 90, 101, 108, 111, 117, 122, 150, 156, 168, 174, 181, 185, 185, 227, 256, 264, 264, 289, 308, 314, 327, 368, 369, 375, 391, 408, 704, 704, 721, 761, 770, 794, 806, 813]}, "(0, 0, ζ)": {"ζ = 0": [-55, -55, 0, 0, 0, 79, 79, 82, 97, 97, 100, 100, 102, 107, 110, 110, 116, 149, 149, 198, 208, 244, 244, 291, 291, 293, 293, 310, 339, 339, 352, 352, 412, 421, 704, 704, 704, 704, 787, 795, 802, 876], "ζ = 1/4*": [-58, -58, 31, 31, 65, 81, 81, 81, 91, 91, 103, 103, 112, 112, 112, 116, 116, 148, 148, 174, 221, 249, 249, 288, 288, 291, 291, 304, 338, 338, 353, 353, 397, 430, 704, 704, 705, 705, 785, 796, 805, 876], "ζ = 1/2": [-62, -62, 49, 49, 78, 78, 81, 89, 89, 103, 107, 107, 110, 110, 116, 117, 129, 149, 149, 151, 222, 255, 255, 286, 286, 288, 288, 299, 337, 337, 355, 355, 388, 435, 704, 704, 705, 705, 783, 796, 808, 876]}}, "density_of_states": {"bin_width_cm-1": 50, "percent_of_modes": [4, 15, 18, 11, 3, 12, 7, 7, 3, 0, 0, 0, 0, 0, 8, 6, 4, 0], "percent_imaginary": 2.4}, "mean_frequency_cm-1": null, "zero_point_energy_meV_per_atom": null, "vibrational_entropy_J_per_K_mol_atoms": null, "isochoric_heat_capacity_J_per_K_mol_atoms": null}, "ground_state": {"method": "r²SCAN", "program": "our DFT code", "energy_above_hull_meV_per_atom": 0, "magnetic_order": "none"}, "notes_on_the_results": {"notes": ["There are imaginary modes at 3 of the 4 wavevectors that were calculated. The lowest calculated mode is 62i cm⁻¹ at A. It has 55% of its kinetic energy on O and 45% on Ba, and moves the atoms mostly perpendicular to c. O moves furthest. So the crystal would distort at 0 K, unless zero-point motion prevents it. Heat can make such a structure stable, which harmonic phonons can't show.", "The sums over the modes don't count as values, since they need every mode to be real. With every imaginary mode, which is 2.4% of all, taken as a real one of the same size, the sums over the zone give a mean frequency of 299 cm⁻¹, a zero-point energy of 55.6 meV per atom, and at 298 K an entropy of 27.8 and a heat capacity of 20.2 J/(K·mol of atoms). The lowest gap in the spectrum runs from 435 to 703 cm⁻¹."]}, "run_times": {"this_property": ["Our DFT code, r²SCAN single point, 15 runs (14 atoms, 4×4×4 k-mesh): 7 to 22 s each on 4 vCPUs (AMD EPYC), summing to 3.8 min.", "Our DFT code, r²SCAN single point, 34 runs (28 atoms, 32 k-points): 8 to 14 s each on 16 vCPUs (AMD EPYC), summing to 6.7 min.", "Our DFT code, r²SCAN DFPT permittivity and Born charges with their ground state (14 atoms, 48 k-points, further k-points of its own for the field's response): 14 s on 16 vCPUs (AMD EPYC).", "phonopy, phonon spectrum and thermal properties from given force constants (14 atoms): 4 s on 4 vCPUs (AMD EPYC).", "phonopy, phonon density of states from given force constants (14 atoms): 2 s on 4 vCPUs (AMD EPYC).", "phonopy, phonon dispersion from given force constants (14 atoms): 2 s on 4 vCPUs (AMD EPYC).", "Together these used 2.1 vCPU-hours."]}}